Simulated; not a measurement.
{"formula": "Ag3Au4Ga", "space_group": "I4/mmm", "property": "Mössbauer parameters", "of": {"nucleus": "197Au"}, "method": {"name": "r²SCAN", "program": "dft", "known_error": "Those of linear gold(I) were 11 to 38% too small, and those of square-planar gold(III) up to 1.9 mm/s off, most of all where the measured one is near zero."}, "notes": ["Spin–orbit coupling is left out, which can move the gradients at and beside Au. In our tests it moved some heavy elements' by next to nothing, and Bi's in Bi₂Se₃ by over half.", "Where the asymmetry is near 1, the signs and Vzz's axis say little."], "values": {"sites": {"Au": {"isomer_shift_mm_per_s": null, "quadrupole_splitting_mm_per_s": -0.72, "Vzz_1e21_V_per_m2": -6.1, "asymmetry": 0.86, "Vzz_axis": "at right angles to c"}}}, "structure": {"cell": {"a": 4.14, "c": 16.067}, "sites": [["Ag", "2a", 0, 0, 0], ["Ag", "4e", 0, 0, 0.2483], ["Au", "8g", 0, 0.5, 0.1219], ["Ga", "2b", 0, 0, 0.5]], "relaxed_in": "r²SCAN", "starting_structure": "a calculated one from the Alexandria database"}, "ground_state": {"method": "r²SCAN", "program": "dft", "energy_above_hull_meV_per_atom": 39, "magnetic_order": "none"}, "notes_on_the_results": {"notes": ["The parameters are for atoms at rest. Velocities are for the γ ray of 77.3 keV. The splitting has the sign of eQVzz, for the ground level's tabulated quadrupole moment Q of +547 mb (Stone, IAEA, INDC(NDS)-0833, 2021).", "At Au the isomer shift comes out as +0.84 mm/s.", "By Löwdin's projections in the DFT code, Au's d orbitals hold 9.74 electrons, and dxy + dx²−y² − (dxz + dyz)/2 − dz² is −0.02, with z along the axis of Vzz. These counts move charge from anions to cations, so they compare only between sites with like neighbours, and to about 0.03 electron. A positive imbalance makes Vzz more positive, but uneven p orbitals, which aren't counted, often outweigh it.", "The isomer shift is against a source in Pt, from the density at the nucleus by a straight line that is fitted to the measured shifts of 12 sites. It misses those by nearly a fifth of their range, so the shift isn't given as a value."]}, "run_times": {"this_property": ["r²SCAN single point with electric field gradients (8 atoms, 3,087 k-points): 2.1 min on 4 vCPUs (Intel Xeon).", "r²SCAN single point with electric field gradients on a coarser k-mesh as a check (8 atoms, 1,600 k-points): 31 s on 4 vCPUs (Intel Xeon).", "r²SCAN single point (8 atoms, 675 k-points): 24 s on 4 vCPUs (AMD EPYC).", "Together these used 12 vCPU-minutes."]}}